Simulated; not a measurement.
{"formula": "MgZr4C3", "space_group": "R-3m", "property": "surface energy and work function", "of": {"face": "(0 1 -1 2)", "termination": "Zr, with C at 0.79 Å, Zr at 1.53 Å and MgC at 2.30 Å beneath it as cut"}, "method": {"name": "r²SCAN on a slab", "program": "dft", "known_error": "In our r²SCAN tests, work functions were 0.2 eV too low on average and up to 0.7 (37 faces of 16 crystals), and five elements' mean surface energies within 21% of measurement; compounds' are untested."}, "notes": ["The surface stress is rough: in our test on one face of a metal, it went from 0.8 to 1.9 N/m with the mesh and the thickness.", "The cut isn't flat, but goes round some atoms.", "The cut breaks 31.3 Zr–Zr (3.25 to 3.34 Å), 13.4 Zr–C (2.25 to 2.43 Å), 8.9 Mg–Zr (3.32 Å) and 4.5 Mg–Mg (3.34 Å) bonds per nm², for the two new faces together.", "The slab is bare and stoichiometric. A learned potential (PET-OMat) chose its cut and starting positions, from which r²SCAN relaxed it. A reconstruction may have been missed, and no other thickness was tried."], "structure": {"cell": {"a": 3.342, "c": 39.792}, "sites": [["Mg", "3a", 0, 0, 0], ["Zr", "6c", 0, 0, 0.1338], ["Zr", "6c", 0, 0, 0.4011], ["C", "3b", 0, 0, 0.5], ["C", "6c", 0, 0, 0.2367]], "relaxed_in": "r²SCAN", "starting_structure": "a calculated one, made by putting other elements into a structure from the Materials Project or the Crystallography Open Database and relaxing it with the learned potential PET-OMat", "slab": {"atoms": 32, "thickness_A": 11.5, "surface_cell": {"a": 3.34, "b": 13.4, "gamma": 90.0}}}, "values": {"surface_energy_J_per_m2": 2.06, "work_function_eV": 3.08, "tensile_surface_stress_averaged_over_directions_N_per_m": 1.0, "outer_atoms_move_out_from_slab_middle_A": {"Zr": -0.26}}, "ground_state": {"method": "r²SCAN", "program": "dft", "energy_above_hull_meV_per_atom": 16, "magnetic_order": "none"}, "run_times": {"this_property": ["The learned potential PET-OMat, first guess at the structure, which DFT may not use (8 atoms): 7 s on 4 vCPUs (AMD EPYC).", "The learned potential PET-OMat, screening and relaxations of candidate slabs, 3 runs (at most 112 atoms): from 42 s (1 face) to 3.1 min (13 faces) on 16 vCPUs, summing to 4.7 min.", "r²SCAN relaxation in a fixed cell (8 atoms, 121 k-points, cell with vacuum, 5 steps): 17 s on 4 vCPUs (Intel Xeon 6975P-C).", "r²SCAN single point, 2 runs (8 atoms): 10 s (289 k-points, cell with vacuum) and 34 s (1,445 k-points) on 4 vCPUs.", "r²SCAN relaxation in a fixed cell, 2 runs (32 atoms, 33 k-points, cell with vacuum): 50 s (5 steps) and 1.7 min (6 steps) on 16 vCPUs (Intel Xeon).", "r²SCAN single point, 4 runs: from 30 s (8 atoms, 1,955 k-points) to 2.1 min (32 atoms, 85 k-points, cell with vacuum) on 16 vCPUs, summing to 3.9 min.", "Together these used 3.0 vCPU-hours.", "These runs were for 3 cuts of its faces together."]}}